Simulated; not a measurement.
{"formula": "Fe2In2O7", "space_group": "Fd-3m", "property": "lattice thermal conductivity", "of": {"temperature_K": 600}, "method": {"name": "the phonons' Boltzmann equation with three-phonon, four-phonon and isotope scattering but none by electrons or spins, and wave-like tunnelling between branches, on forces from r²SCAN+U", "program": "The DFT code, phono3py 4.13 and FourPhonon 1.3, with our own scripts for the force constants", "known_error": "In our tests near 300 K, some in PBEsol, crystals that were too anharmonic for this method or had imaginary modes came out at 0.3 to 4 times the measured value."}, "notes": ["The crystal is taken as perfectly ordered, and any mixing of its elements on one kind of site, as in a solid solution, would usually lower the conductivity, and greatly if their masses differ widely.", "The forces are those of the ferromagnetic state that was calculated, at 0 K. Heat that the spins carry is left out, and so is their scattering of phonons. That scattering would lower the lattice's part, above all where the spins are disordered. In r²SCAN+U the crystal has no gap, or one of under 0.1 eV. Heat that electrons carry, which is most of a good metal's, is left out, and so is their scattering of phonons. In our test, InAs, InSb and black phosphorus, whose calculated gaps are under 0.1 eV, came within 13% of their measured conductivities. Cu, TiC and θ-TaN came within 15% of the lattice's part in published calculations that have that scattering, but W was 4 times as high. Al was about 2 to 3.5 times as high as published even without it. TiN, HfN, TaC and NbC, which were checked for their high values, were 4 to 9 times as high as published lattice parts.", "An element's sites are numbered in the order in which the structure lists them.", "The supercells' electrons are smeared by 0.2 eV, which weakens any anomaly that comes from the Fermi surface.", "Wavevectors q are in the reciprocal axes of the conventional cell.", "The remaining notes are on the crystal's structure and ground state.", "r²SCAN+U can choose the wrong magnetic order, or give one to a crystal that really has none."], "caution": "Some of these results are doubtful; see the notes after them.", "structure": {"origin_choice": 2, "cell": {"a": 9.836}, "sites": [["Fe", "16c", 0, 0, 0], ["In", "16d", 0.5, 0.5, 0.5], ["O", "8b", 0.375, 0.375, 0.375], ["O", "48f", 0.3338, 0.125, 0.125]], "relaxed_in": "r²SCAN+U (U = 2.5 eV on Fe)", "starting_structure": "a guess, made by putting other elements into another crystal's structure, and relaxing or resizing it with learned potentials"}, "values": {"conductivity_W_per_m_K": null}, "ground_state": {"method": "r²SCAN+U", "program": "dft", "energy_above_hull_meV_per_atom": 113, "magnetic_order": "ferromagnetic", "kind_of_order_is_decided_in_this_method": false}, "notes_on_the_results": {"notes": ["The conductivity isn't settled, since at 600 K the calculated widths of its phonons are on average 45.7% of their frequencies, counting none as over 100%, and we trust this perturbation theory only up to 8%. The fitted force constants give no imaginary phonon.", "The solution itself came to 1.37 W/(m K), as a mean over directions. That and the figures below may be far off, and count as no values. In our tests, crystals that were too anharmonic mostly came out at 0.4 to 0.9 times their measured conductivities, but CuI at 4 times. The force constants were fitted to the forces in 32 randomly displaced supercells, without the long-range forces of Born charges, which need a gap.", "The heat capacity is 3.61 MJ/(m³ K). In displacements as large as classical thermal motion's, the cubic forces are 23% of the harmonic ones. The strongest bonds set that figure, which says little of a loosely held atom. Over all the modes, most of which carry little heat, the phonons' widths are on average 45.7% of their frequencies. Four-phonon collisions make 28% of the scattering of those that carry the heat.", "Half of the heat is carried by phonons below 297 cm⁻¹, and nine tenths below 578, in a spectrum that reaches 656. Half is carried by free paths of over 0.26 nm, in modes that hold 6.0% of the heat capacity. Half is carried by phonons that are faster than 2.7 km/s, and half by those that live longer than 0.10 ps. These medians follow whichever modes still carry the heat, so more scattering can raise them.", "By frequency, in steps of 100 cm⁻¹ from zero, the shares of the heat are 31, 8, 12, 11, 15, 16 and 6%. By branch, counted from the lowest at each wavevector, the first 6 carry 9, 12, 7, 0, 0 and 1%, and the other 60 together 70%.", "These are the 8 modes with the largest shares of the heat on this mesh of 343 wavevectors, each with its number of equivalent wavevectors, its frequency, speed and lifetime, and their joint share: branch 1 at q = (1/7, 1/7, 1/7), ×8, 29 cm⁻¹, 3.3 km/s, 2.0 ps, 5.1%; branch 2 at q = (1/7, 1/7, 1/7), ×8, 29 cm⁻¹, 3.3 km/s, 2.0 ps, 5.1%; branch 3 at q = (1/7, 1/7, 1/7), ×8, 52 cm⁻¹, 5.9 km/s, 0.59 ps, 4.9%; branch 2 at q = (3/7, 1/7, 1/7), ×24, 48 cm⁻¹, 3.2 km/s, 0.39 ps, 2.0%; branch 3 at q = (2/7, 0, 0), ×6, 67 cm⁻¹, 6.0 km/s, 0.31 ps, 1.9%; branch 2 at q = (2/7, 2/7, 0), ×12, 50 cm⁻¹, 2.9 km/s, 0.80 ps, 1.8%; branch 62 at q = (5/7, 3/7, 1/7), ×48, 579 cm⁻¹, 4.1 km/s, 0.11 ps, 1.4%; branch 61 at q = (6/7, 2/7, 2/7), ×24, 559 cm⁻¹, 5.0 km/s, 0.12 ps, 1.1%. The modes nearest Γ also stand for the longer waves that the mesh misses, so their shares, and those of the lowest frequencies, depend on the mesh. The four-phonon rates are sampled at random, so the lifetime and share of a mode that is scattered mostly that way can be far off.", "It would be 11% higher without four-phonon scattering, the same with one isotope of each element, and the same by relaxation times, which treat every collision as resisting the flow. Tunnelling between modes gives 77% of it, or 1.1 W/(m K), which is left out of the shares of the heat above. In grains of 100 nm, whose walls scatter every phonon, it is 1.36 W/(m K), or 99% as much. That includes 1.1 W/(m K) of tunnelling, which was calculated again with the walls' scattering added to the modes' widths. Of the heat in those grains, tunnelling aside, half is carried below 299 cm⁻¹ and nine tenths below 578, and the lowest three branches carry 28%. Tunnelling isn't calculated again for the mean values without four-phonon scattering and with one isotope of each element, but is held at 1.1 W/(m K).", "By the fitted force constants, the lowest optical mode at Γ is 68 cm⁻¹, with 99% of its kinetic energy on In; and the lowest mode of the waves that double the cell, at X, is 16 cm⁻¹, with 67% of its kinetic energy on O (65% on O2), 21% on Fe and 12% on In. Under 40 cm⁻¹ the fit can be off by tens of cm⁻¹, and can hide a weak instability. A mode can be low because its atoms are heavy, so these shares needn't show which atom is held most loosely.", "At 600 K its phonons are strongly damped. Heat then also shifts their frequencies, which is left out, and can change the value by a third or more.", "In its harmonic spectrum, by frozen waves, a mode at Γ or on the zone's boundary is too soft, beside the calculation's noise, to be sure of its frequency or that it's real.", "The remaining notes are on the crystal's structure and ground state.", "The magnetic order is undecided, since the lowest states are too close to rank with confidence.", "The Fe ions lie on a symmetry axis and, by a rough count from the net moment, may have their d level partly filled, and no run started from a Jahn–Teller distortion that alternates from ion to ion. So r²SCAN+U could have missed a gap that needs such a distortion, or an order of the orbitals or charges.", "The crystal comes out as a metal with its U, which suits insulators: a U favours moments, and an order of charges or orbitals that would open a gap can be missed."]}, "run_times": {"this_property": ["Drawing of randomly displaced supercells: 1 s on 4 vCPUs (AMD EPYC).", "r²SCAN+U single point, 36 runs (spin-polarised): from 71 s (66 atoms, 24 k-points) to 11 min (110 atoms, 50 k-points) on 16 vCPUs, summing to 1.9 h.", "phono3py and FourPhonon, phonon Boltzmann transport with three-phonon scattering and randomly sampled four-phonon processes, after a fit of force constants to given forces (22 atoms, 343 three-phonon q-points): 1.7 min on 16 vCPUs (AMD EPYC).", "Together these used 31 vCPU-hours."]}}